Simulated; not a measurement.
{"formula": "TiV4Al", "space_group": "Cmmm", "property": "relaxed structure and formation energy", "method": {"name": "r²SCAN", "program": "dft", "known_error": "On magnetic metals in our tests, it missed measured formation enthalpies by 0.08 eV per atom and volumes by 2% on average. Its competing phases and elements may have used any of our builds. Put on one zero, their energies agreed within 0.13 meV per atom in nine of ten, but about one magnetic run in fifty ended in another state."}, "notes": ["A learned potential took the relaxation's first steps, and DFT finished it. No distortion of lower symmetry was looked for, except any that an order of spins or orbitals brings, so the crystal may be unstable against one.", "The hull is built from a list of measured and predicted phases of these elements, in the same method. Most of those were relaxed by a learned potential and then loosely by DFT, which in a few left the potential's cell as it was.", "In our tests the cohesive energies of 22 transition metals missed by 0.4 eV per atom on average, and a compound carries its elements' errors in proportion.", "The states at the Fermi level are averaged over about 0.1 eV.", "A label such as V1 counts that element's sites, in the structure's order.", "The formation energy is relative to ω-Ti (lower in r²SCAN than its usual form), bcc V and fcc Al.", "Our list of phases has no other structure of this formula, so none was compared.", "r²SCAN can give a metal moments that are too large, or that the real one lacks, and can choose the wrong order.", "r²SCAN's large moments on V made several metals' volumes over 5% too large in our tests."], "structure": {"cell": {"a": 4.37, "b": 9.288, "c": 4.376}, "sites": [["Ti", "2a", 0, 0, 0], ["V", "4i", 0, 0.3176, 0], ["V", "4j", 0, 0.1729, 0.5], ["Al", "2c", 0.5, 0, 0.5]], "relaxed_in": "r²SCAN", "before_relaxation": {"source": "a calculated one from the Alexandria database", "space_group": "Cmmm", "cell": {"a": 4.416, "b": 9.097, "c": 4.348}, "sites": [["Ti", "2a", 0, 0, 0], ["V", "4i", 0, 0.3115, 0], ["V", "4j", 0, 0.182, 0.5], ["Al", "2c", 0.5, 0, 0.5]]}}, "values": {"formation_energy_eV_per_atom": -0.13, "energy_above_hull_meV_per_atom": 62, "cohesive_energy_eV_per_atom": 4.62, "band_gap_eV": 0.0, "states_at_fermi_level_per_eV_per_atom": 0.75, "unenhanced_sommerfeld_coefficient_mJ_per_K2_per_mol_of_atoms": 1.78, "density_g_per_cm3": 5.21, "volume_Å3_per_atom": 14.8, "magnetic_order": "antiferromagnetic", "kind_of_order_is_decided_in_this_method": true, "net_moment_μB_per_formula_unit": 0.0, "dimensions_of_bonding": 3, "is_polar": false, "nearest_neighbours_Å": {"V–V": 2.52, "Ti–V": 2.71, "V–Al": 2.71}, "neighbours": {"Ti": "10 V (4 at 2.71, 4 at 2.76 and 2 at 2.95 Å) and 4 Al at 3.09 Å", "V1": "8 V (2 at 2.52, 2 at 2.57 and 4 at 3.09 Å), 3 Ti (2 at 2.76 and 1 at 2.95 Å) and 2 Al at 2.77 Å", "V2": "9 V (4 at 2.57 to 2.61 and 5 at 3.09 to 3.21 Å), 3 Al (2 at 2.71 and 1 at 3.04 Å) and 2 Ti at 2.71 Å", "Al": "10 V (4 at 2.71, 4 at 2.77 and 2 at 3.04 Å) and 4 Ti at 3.09 Å"}, "lowest_mixture_of_other_formulas": [{"formula": "V3Al", "space_group": "Fm-3m", "share_of_atoms": 0.593, "formation_energy_eV_per_atom": -0.278, "structure_is_from": "our own calculations"}, {"formula": "TiV2", "space_group": "I4/mmm", "share_of_atoms": 0.333, "formation_energy_eV_per_atom": -0.016, "structure_is_from": "Alexandria"}, {"formula": "Ti3Al", "space_group": "P6_3/mmc", "share_of_atoms": 0.074, "formation_energy_eV_per_atom": -0.296, "structure_is_from": "the Materials Project"}], "energy_above_that_mixture_meV_per_atom": 62}, "run_times": {"relaxation_and_ground_state": ["The learned potential PET-OMat, first guess at the structure, which DFT may not use (6 atoms): 6 s on 4 vCPUs (Intel Xeon).", "r²SCAN single point, 14 runs (6 atoms): from 8 s (600 k-points, light settings) to 33 s (640 k-points, spin-polarised, light settings) on 4 vCPUs (AMD EPYC), summing to 4.3 min.", "r²SCAN single point, 27 runs (spin-polarised): from 11 s (12 atoms, 320 k-points, light settings) to 40 s (12 atoms, 576 k-points) on 16 vCPUs (AMD EPYC), summing to 9.2 min.", "r²SCAN relaxation (6 atoms, 432 k-points, 6 steps): 22 s on 4 vCPUs (AMD EPYC).", "r²SCAN relaxation, 6 runs (spin-polarised): from 21 s (6 atoms, 432 k-points, 7 steps) to 51 s (12 atoms, 240 k-points, 9 steps) on 16 vCPUs (AMD EPYC), summing to 3.5 min.", "r²SCAN single point, 2 runs (6 atoms, spin-polarised): 85 s (120 k-points) and 3.0 min (640 k-points, light settings) on 4 vCPUs (AMD EPYC).", "r²SCAN single point with band energies (12 atoms, 486 k-points, bands at 246 k-points, spin-polarised): 36 s on 16 vCPUs (AMD EPYC).", "Together these used 4.2 vCPU-hours."]}}